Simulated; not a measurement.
{"formula": "V4O7F5", "space_group": "P1", "property": "effective masses", "method": {"name": "r²SCAN+U without spin–orbit coupling or phonons, as the bare bands' conductivity masses, averaged over each edge's carriers at 300 K", "program": "The DFT code and BoltzTraP2 26.3.1"}, "notes": ["A carrier's mass is the harmonic mean over directions.", "The distance to the next band is the least at one k-point, among the states within 0.1 eV of the edge.", "The moments are held in their order, which a real crystal may have lost at 300 K. Another order, even of nearly the same energy, can halve or double a heavy mass.", "Values are capped at 50 mₑ. A heavier mass is only rough, and the interpolation's noise can make it far too light.", "These masses can depend strongly on the U, and with the same U two codes differed by a quarter in one of our tests. Real carriers in such a crystal may hop as small polarons, which are left out.", "The remaining notes are on the crystal's structure and ground state.", "r²SCAN+U can choose the wrong magnetic order, or give one to a crystal that really has none.", "A U can give moments to a compound with one d electron that really has none, as it does the metal SrVO₃, and VO₂, whose ions really pair."], "caution": "Some of these results are doubtful; see the notes after them.", "structure": {"cell": {"a": 5.186, "b": 5.2, "c": 8.892, "alpha": 105.43, "beta": 90.92, "gamma": 119.62}, "sites": [["V", "1a", 0, 0, 0], ["V", "1a", 0.1694, 0.4792, 0.7597], ["V", "1a", 0.4871, 0.9895, 0.4956], ["V", "1a", 0.7583, 0.4908, 0.2599], ["O", "1a", 0.1111, 0.7479, 0.9415], ["O", "1a", 0.1046, 0.7447, 0.3668], ["O", "1a", 0.1527, 0.232, 0.8924], ["O", "1a", 0.6039, 0.7534, 0.4329], ["O", "1a", 0.6355, 0.2365, 0.3873], ["O", "1a", 0.8116, 0.2662, 0.6783], ["O", "1a", 0.8042, 0.2651, 0.1125], ["F", "1a", 0.2792, 0.7938, 0.6567], ["F", "1a", 0.2887, 0.2522, 0.1841], ["F", "1a", 0.3189, 0.2859, 0.609], ["F", "1a", 0.6209, 0.7589, 0.8707], ["F", "1a", 0.7494, 0.7547, 0.1523]], "relaxed_in": "r²SCAN+U (U = 1 eV on V)", "starting_structure": "a calculated one from the Materials Project"}, "values": {"electron_mass_mₑ": 1.8, "electron_masses_by_direction_mₑ": {"along [110]": 0.62, "at 2° from [101]": 27, "at 19° from [1−1−1]": "over 50"}, "electron_density_of_states_mass_mₑ": 7.9, "effective_density_of_conduction_states_at_300_K_per_cm3": 5.6e+20, "distance_to_the_next_conduction_band_of_its_spin_eV": 0.51, "hole_mass_mₑ": 49, "hole_masses_by_direction_mₑ": {"at 3° from b": 26, "at 4° from [10−1]": 45, "at 25° from the normal to the bc plane": "over 50"}, "hole_density_of_states_mass_mₑ": 20, "effective_density_of_valence_states_at_300_K_per_cm3": 2.3e+21, "distance_to_the_next_valence_band_of_its_spin_eV": 1.2}, "ground_state": {"method": "r²SCAN+U", "program": "dft", "energy_above_hull_meV_per_atom": 11, "magnetic_order": "antiferromagnetic"}, "notes_on_the_results": {"notes": ["Electrons: 0.62 mₑ along [110], 26.8 at 2° from [101] and over 430 at 19° from [1−1−1], with a harmonic mean of 1.82. Their density-of-states mass, with all bands and valleys, is 7.93 mₑ. At the edge's own wavevector, the next band of its spin lies 0.81 eV higher. Among the states within 0.1 eV of the edge, that vertical distance falls to about 0.51 eV.", "Holes: 26.5 mₑ at 3° from b, 44.8 at 4° from [10−1] and 1400 at 25° from the normal to the bc plane, with a harmonic mean of 49.3. Their density-of-states mass, with all bands and valleys, is 20.2 mₑ. At the edge's own wavevector, the next band of its spin lies 1.36 eV lower. Among the states within 0.1 eV of the edge, that vertical distance falls to about 1.20 eV.", "The gap of these bands, 0.80 eV, is well under HSE06's, 2.17, but HSE06 can overstate the gaps of such compounds, so either may be the nearer.", "The magnetic cell is twice as large as the crystal's primitive cell. That folds the bands, so the next band can be the same one, brought from another wavevector.", "The remaining notes are on the crystal's structure and ground state.", "Started from a learned potential's guess instead, DFT relaxes the crystal into another form, with space group P1 and 12.17 Å³ per atom, which is 5 meV per atom lower."], "on_the_method": {"known_error": "We have no test on magnets or on bands as narrow as its holes', whose masses depend strongly on the functional and the U, and whose real carriers often hop as small polarons."}}, "run_times": {"this_property": ["r²SCAN+U single point with band energies, 5 runs (32 atoms, 96 k-points, spin-polarised): from 77 s (bands at 68 k-points) to 3.6 min (bands at 320 k-points) on 16 vCPUs (AMD EPYC), summing to 14 min.", "BoltzTraP2, band interpolation and Boltzmann transport (32 atoms, 6 bands, 601 irreducible k-points): 6 s on 4 vCPUs (Intel Xeon).", "Together these used 3.9 vCPU-hours."]}}